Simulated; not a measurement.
{"material": "IrGa on SiGe(001)", "family": "metallic compounds on silicon and germanium", "design": {"semiconductor": "SiGe", "face": "(001)", "contact": "IrGa"}, "name": "IrGa on SiGe(001)", "semiconductor": "SiGe", "semiconductor_face": "(001)", "contact": "IrGa", "contact_structure": "relaxed from COD 1523837", "contact_space_group": "Pm-3m", "spin": "none, so any magnetic order is left out", "terminating_element": null, "segregated_element": null, "method": "Periodic cells of alternating semiconductor and contact, each with two interfaces and its own orientation of the contact, which takes the strain. The learned potential PET-MAD chose each cell's endings and arrangement. Our DFT code then relaxed all but the semiconductor's middle in r²SCAN (PAW, 480 eV). A barrier joins r²SCAN's Fermi level to the bulk's HSE06 band edges through the electrostatic potential in that middle, with spin–orbit coupling in the valence edge. It and the interface energy are means of the cell's two interfaces. The interface energy is against the bulk semiconductor and the strained contact, whose strain energy is the learned potential's, at the chemical potentials given, which are in the middle of any range that is left free, and against the pure element for any added atoms. That with no reservoir has each cell at the potentials that favour it least, of those that the two crystals allow. A relaxation has settled once its forces are under 0.12 eV/Å and the next step promises under 0.03 eV, or once they are under 0.35 eV/Å and two steps have gained under 0.03 eV.", "check_against_measurements": {"summary": "This method failed its comparison with measurements on such contacts. Against published barriers of 12 compound contacts on Si and Ge, half of them sputtered nitrides and most with one reading, it was 0.30 eV off (root mean square). The difference between two contacts was 0.36 eV off, which is worse than the 0.26 eV of predicting none, and had the right sign in only 7 of 18 pairs that differ by 0.2 eV or more. Three of the nitrides, including the worst miss, had an amorphous layer at the interface, which the calculation lacks, but it fails without them too. SiGe and interface energies are unchecked. So these values are this method's, and aren't known to be a real contact's.", "properties": {}}, "notes": ["every interface is clean and at 0 K; the search lets the outer 3 to 4 Å of each crystal mix, which for a reactive metal can take up most or all of the contact, as that may be only 11 Å thick", "the search is short and can miss the lowest arrangement, and the barriers have no image lowering or band bending", "the k-mesh is shifted to leave out the zone's centre, so states at a band's very edge aren't sampled; a negative barrier means that the Fermi level lies in the band, and its size is rough", "VASP supplied the band edges' small steps from the k-mesh to the true extrema, and the spin–orbit shift", "SiGe is an ordered crystal, which stands for the alloy with equal parts"], "caution": "Some of these results are doubtful; see the notes after them.", "electron_barrier_eV": 0.83, "hole_barrier_eV": 0.2, "hse06_band_gap_eV": 1.03, "interface_energy_J_per_m2": 0.4, "interface_energy_with_no_reservoir_J_per_m2": 0.57, "values_are": "means over the cells", "cells_without_a_result": 0, "barrier_standard_error_eV": 0.07, "barrier_standard_error_is": "from the 0.14 eV by which such a contact's cells usually scatter", "chemical_potentials_against_the_elements_eV": {"Si": 0.01, "Ge": 0.01, "Ir": -0.43, "Ga": -0.43}, "cells": [{"contact_face": "(100)", "contact_strains_percent": [2.4, 2.4], "area_angstrom2": 76.9, "formula": "Ga33Ge39Ir41Si46", "electron_barrier_eV": 0.91, "hole_barrier_eV": 0.12, "interface_energy_J_per_m2": 0.25, "k_mesh": [4, 4, 1], "largest_force_eV_per_angstrom": 0.045, "relaxation_settled": true, "thickest_mixed_layer_angstrom": 3.1, "contact_atoms": 74, "contact_atoms_over_3.6_angstrom_from_the_semiconductors": 38, "structure_from_the_learned_potential": {"lattice_angstrom": [[3.921, 7.841, 0.0], [-7.841, 3.921, 0.0], [-0.237, -1.994, 37.06]], "species": ["Ir", "Ir", "Ir", "Ir", "Ir", "Ir", "Ir", "Ir", "Ga", "Ga", "Ga", "Ga", "Ga", "Ga", "Ga", "Ga", "Si", "Ir", "Ir", "Ir", "Ir", "Si", "Si", "Si", "Ge", "Si", "Ir", "Ge", "Ir", "Ge", "Ir", "Ga", "Ir", "Ge", "Si", "Si", "Si", "Si", "Si", "Ge", "Ge", "Ge", "Ge", "Ge", "Si", "Si", "Si", "Si", "Si", "Ge", "Ge", "Ge", "Ge", "Ge", "Si", "Si", "Si", "Si", "Si", "Ge", "Ge", "Ge", "Ge", "Ge", "Si", "Si", "Si", "Si", "Si", "Ge", "Ge", "Ge", "Ge", "Ge", "Si", "Si", "Si", "Si", "Si", "Ge", "Ge", "Ge", "Ge", "Ge", "Si", "Si", "Si", "Si", "Si", "Ge", "Ge", "Ge", "Ge", "Ge", "Si", "Si", "Si", "Si", "Si", "Ge", "Ge", "Ge", "Ge", "Ge", "Ir", "Ir", "Si", "Si", "Ir", "Si", "Si", "Si", "Si", "Ir", "Ir", "Ir", "Ir", "Ir", "Ir", "Ga", "Ga", "Ga", "Ga", "Ga", "Ga", "Ga", "Ga", "Ir", "Ir", "Ir", "Ir", "Ir", "Ir", "Ir", "Ir", "Ga", "Ga", "Ga", "Ga", "Ga", "Ga", "Ga", "Ga", "Ir", "Ir", "Ir", "Ir", "Ir", "Ir", "Ir", "Ir", "Ga", "Ga", "Ga", "Ga", "Ga", "Ga", "Ga", "Ga"], "cartesian_positions_angstrom": [[-5.044, 5.046, -16.026], [1.742, 4.04, -16.016], [0.697, 6.902, -16.009], [-3.137, 9.02, -15.926], [-4.155, 2.108, -15.908], [-0.25, 0.13, -15.905], [-2.17, 5.917, -15.902], [-1.188, 3.009, -15.742], [-4.122, 7.05, -14.617], [-1.192, 7.937, -14.479], [2.611, 5.97, -14.508], [1.612, 8.746, -14.47], [-3.328, 4.065, -14.258], [-0.286, 5.239, -14.263], [-2.512, 10.314, -13.825], [-6.405, 5.302, -14.043], [-0.588, 2.686, -13.405], [1.569, 3.857, -13.182], [-2.299, 6.22, -12.922], [-0.158, 9.755, -12.981], [3.467, 7.92, -12.911], [-4.424, 6.992, -12.109], [-1.387, 8.041, -11.736], [1.161, 8.087, -11.709], [2.642, 5.782, -11.8], [-1.831, 4.638, -11.26], [-1.674, 2.263, -11.299], [-4.3, 3.547, -11.143], [-2.474, 10.06, -11.097], [0.521, 3.523, -10.898], [0.066, 6.128, -10.752], [-7.486, 4.584, -10.594], [-3.778, 5.813, -10.349], [-3.903, 8.472, -9.83], [-5.794, 5.872, -9.134], [-1.719, 5.963, -9.053], [-2.6, 2.01, -9.07], [-1.294, 9.873, -8.985], [1.715, 5.784, -9.078], [1.947, 7.844, -7.738], [-1.883, 7.901, -7.626], [-1.992, 3.947, -7.673], [-5.837, 3.936, -7.616], [1.844, 3.862, -7.596], [0.056, 7.828, -6.229], [-3.899, 3.963, -6.229], [-3.928, 7.852, -6.291], [-0.012, -0.003, -6.301], [-0.083, 3.893, -6.222], [-3.921, 1.96, -4.852], [-3.921, 5.881, -4.852], [-3.921, 9.802, -4.852], [0.0, 1.96, -4.852], [0.0, 5.881, -4.852], [1.96, 5.881, -3.465], [-1.96, 1.96, -3.465], [-1.96, 5.881, -3.465], [-1.96, 9.802, -3.465], [-5.881, 5.881, -3.465], [1.96, 7.841, -2.079], [-1.96, 3.921, -2.079], [-1.96, 7.841, -2.079], [-5.881, 3.921, -2.079], [1.96, 3.921, -2.079], [-3.921, 7.841, -0.693], [0.0, 0.0, -0.693], [0.0, 3.921, -0.693], [0.0, 7.841, -0.693], [-3.921, 3.921, -0.693], [-3.921, 9.802, 0.693], [0.0, 1.96, 0.693], [0.0, 5.881, 0.693], [-3.921, 1.96, 0.693], [-3.921, 5.881, 0.693], [-1.96, 5.881, 2.079], [-1.96, 9.802, 2.079], [-5.881, 5.881, 2.079], [1.96, 5.881, 2.079], [-1.96, 1.96, 2.079], [-1.96, 7.841, 3.465], [-5.881, 3.921, 3.465], [1.96, 3.921, 3.465], [1.96, 7.841, 3.465], [-1.96, 3.921, 3.465], [0.0, 3.921, 4.852], [0.0, 7.841, 4.852], [-3.921, 3.921, 4.852], [-3.921, 7.841, 4.852], [0.0, 0.0, 4.852], [-0.024, 5.955, 6.337], [-3.889, 1.902, 6.184], [-3.875, 5.931, 6.292], [-3.931, 9.781, 6.259], [-0.001, 1.944, 6.222], [-5.903, 5.729, 7.612], [-1.956, 2.034, 7.638], [-1.921, 9.267, 7.478], [1.967, 5.867, 7.74], [-1.957, 6.656, 7.763], [-5.488, 3.542, 8.733], [-2.95, 3.977, 8.646], [1.574, 3.797, 8.898], [1.907, 7.28, 9.786], [-2.515, 8.468, 10.51], [-1.677, 1.981, 9.951], [-2.237, 5.916, 9.99], [-0.55, 4.119, 10.274], [-5.35, 7.868, 11.082], [-2.057, 10.89, 11.042], [0.015, 0.676, 11.052], [-0.134, 6.687, 10.931], [-3.619, 2.261, 11.176], [-4.206, 4.851, 11.12], [3.133, 6.288, 11.923], [-0.778, 8.428, 12.442], [-2.181, 4.031, 12.226], [-3.418, 6.977, 12.345], [-6.076, 5.786, 12.293], [0.616, 4.822, 12.295], [-2.802, 9.191, 13.55], [-0.402, 2.833, 13.594], [-5.352, 7.914, 13.834], [-1.367, 6.042, 13.681], [-3.471, 11.84, 13.654], [0.688, 9.958, 13.739], [1.372, 7.131, 13.48], [-4.311, 4.861, 13.812], [-4.446, 9.952, 15.251], [-0.444, 7.909, 15.243], [-2.372, 4.002, 15.232], [2.494, 8.895, 15.23], [-3.403, 6.92, 15.23], [-1.466, 10.777, 15.15], [0.52, 4.995, 15.215], [-6.377, 5.906, 15.24], [-2.441, 8.89, 16.661], [-1.426, 5.975, 16.687], [1.443, 6.946, 16.693], [-5.374, 7.912, 16.691], [-4.374, 4.949, 16.68], [0.526, 9.875, 16.693], [-0.44, 3.017, 16.679], [-3.366, 11.81, 16.719], [-3.395, 6.954, 18.159], [-2.399, 3.984, 18.187], [0.51, 4.981, 18.153], [-6.351, 5.931, 18.138], [-1.413, 10.826, 18.137], [-0.476, 7.932, 18.201], [2.484, 8.862, 18.229], [-4.392, 9.89, 18.196], [-2.426, 8.942, 19.707], [-1.462, 5.975, 19.655], [1.485, 6.953, 19.709], [-5.356, 7.916, 19.632], [-4.373, 5.003, 19.613], [0.583, 9.827, 19.698], [-0.48, 2.939, 19.669], [-3.421, 11.831, 19.749]]}, "structure_relaxed_in_r2scan": {"lattice_angstrom": [[3.921, 7.841, 0.0], [-7.841, 3.921, 0.0], [-0.147, -2.076, 37.025]], "species": ["Ir", "Ir", "Ir", "Ir", "Ir", "Ir", "Ir", "Ir", "Ga", "Ga", "Ga", "Ga", "Ga", "Ga", "Ga", "Ga", "Si", "Ir", "Ir", "Ir", "Ir", "Si", "Si", "Si", "Ge", "Si", "Ir", "Ge", "Ir", "Ge", "Ir", "Ga", "Ir", "Ge", "Si", "Si", "Si", "Si", "Si", "Ge", "Ge", "Ge", "Ge", "Ge", "Si", "Si", "Si", "Si", "Si", "Ge", "Ge", "Ge", "Ge", "Ge", "Si", "Si", "Si", "Si", "Si", "Ge", "Ge", "Ge", "Ge", "Ge", "Si", "Si", "Si", "Si", "Si", "Ge", "Ge", "Ge", "Ge", "Ge", "Si", "Si", "Si", "Si", "Si", "Ge", "Ge", "Ge", "Ge", "Ge", "Si", "Si", "Si", "Si", "Si", "Ge", "Ge", "Ge", "Ge", "Ge", "Si", "Si", "Si", "Si", "Si", "Ge", "Ge", "Ge", "Ge", "Ge", "Ir", "Ir", "Si", "Si", "Ir", "Si", "Si", "Si", "Si", "Ir", "Ir", "Ir", "Ir", "Ir", "Ir", "Ga", "Ga", "Ga", "Ga", "Ga", "Ga", "Ga", "Ga", "Ir", "Ir", "Ir", "Ir", "Ir", "Ir", "Ir", "Ir", "Ga", "Ga", "Ga", "Ga", "Ga", "Ga", "Ga", "Ga", "Ir", "Ir", "Ir", "Ir", "Ir", "Ir", "Ir", "Ir", "Ga", "Ga", "Ga", "Ga", "Ga", "Ga", "Ga", "Ga"], "cartesian_positions_angstrom": [[-5.051, 5.221, -15.999], [1.702, 4.197, -15.962], [0.696, 7.042, -15.981], [-3.144, 9.164, -15.902], [-4.133, 2.247, -15.929], [-0.262, 0.278, -15.924], [-2.172, 6.088, -15.927], [-1.222, 3.168, -15.743], [-4.14, 7.212, -14.584], [-1.217, 8.034, -14.473], [2.576, 6.09, -14.468], [1.586, 8.898, -14.464], [-3.432, 4.175, -14.162], [-0.293, 5.312, -14.286], [-2.536, 10.392, -13.765], [-6.393, 5.415, -13.987], [-0.607, 2.77, -13.401], [1.506, 3.983, -13.054], [-2.339, 6.236, -12.974], [-0.188, 9.812, -13.002], [3.43, 8.031, -13.001], [-4.47, 6.956, -12.133], [-1.413, 8.082, -11.818], [1.118, 8.087, -11.735], [2.757, 5.861, -11.809], [-1.839, 4.663, -11.297], [-1.728, 2.272, -11.33], [-4.262, 3.53, -11.066], [-2.555, 10.078, -11.09], [0.473, 3.416, -10.802], [0.226, 5.99, -10.858], [-7.597, 4.558, -10.554], [-3.756, 5.881, -10.35], [-3.834, 8.479, -9.708], [-5.753, 5.916, -9.126], [-1.631, 5.945, -9.1], [-2.622, 2.004, -9.078], [-1.3, 9.884, -9.007], [1.768, 5.753, -9.013], [1.94, 7.855, -7.747], [-1.852, 7.865, -7.631], [-1.988, 3.941, -7.69], [-5.851, 3.935, -7.62], [1.832, 3.853, -7.549], [0.064, 7.833, -6.213], [-3.901, 3.975, -6.231], [-3.922, 7.837, -6.273], [-0.018, 0.008, -6.292], [-0.099, 3.88, -6.202], [-3.921, 1.96, -4.852], [-3.921, 5.881, -4.852], [-3.921, 9.802, -4.852], [0.0, 1.96, -4.852], [0.0, 5.881, -4.852], [1.96, 5.881, -3.465], [-1.96, 1.96, -3.465], [-1.96, 5.881, -3.465], [-1.96, 9.802, -3.465], [-5.881, 5.881, -3.465], [1.96, 7.841, -2.079], [-1.96, 3.921, -2.079], [-1.96, 7.841, -2.079], [-5.881, 3.921, -2.079], [1.96, 3.921, -2.079], [-3.921, 7.841, -0.693], [0.0, 0.0, -0.693], [0.0, 3.921, -0.693], [0.0, 7.841, -0.693], [-3.921, 3.921, -0.693], [-3.921, 9.802, 0.693], [0.0, 1.96, 0.693], [0.0, 5.881, 0.693], [-3.921, 1.96, 0.693], [-3.921, 5.881, 0.693], [-1.96, 5.881, 2.079], [-1.96, 9.802, 2.079], [-5.881, 5.881, 2.079], [1.96, 5.881, 2.079], [-1.96, 1.96, 2.079], [-1.96, 7.841, 3.465], [-5.881, 3.921, 3.465], [1.96, 3.921, 3.465], [1.96, 7.841, 3.465], [-1.96, 3.921, 3.465], [0.0, 3.921, 4.852], [0.0, 7.841, 4.852], [-3.921, 3.921, 4.852], [-3.921, 7.841, 4.852], [0.0, 0.0, 4.852], [-0.044, 5.961, 6.334], [-3.89, 1.911, 6.182], [-3.875, 5.931, 6.294], [-3.934, 9.782, 6.243], [0.01, 1.938, 6.226], [-5.902, 5.743, 7.627], [-1.947, 2.018, 7.612], [-1.93, 9.274, 7.46], [1.974, 5.909, 7.718], [-1.968, 6.688, 7.726], [-5.469, 3.547, 8.702], [-2.947, 3.941, 8.646], [1.606, 3.833, 8.904], [1.954, 7.352, 9.754], [-2.494, 8.563, 10.468], [-1.642, 2.041, 9.948], [-2.21, 5.922, 9.963], [-0.507, 4.208, 10.282], [-5.335, 7.948, 11.088], [-1.999, 10.977, 11.052], [0.103, 0.773, 11.01], [-0.121, 6.769, 10.86], [-3.586, 2.35, 11.152], [-4.147, 4.926, 11.124], [3.201, 6.387, 11.893], [-0.73, 8.487, 12.411], [-2.103, 4.038, 12.211], [-3.366, 7.109, 12.319], [-6.012, 5.882, 12.315], [0.655, 4.93, 12.298], [-2.749, 9.362, 13.433], [-0.328, 2.888, 13.579], [-5.276, 7.998, 13.78], [-1.322, 6.115, 13.607], [-3.448, 11.92, 13.616], [0.737, 10.006, 13.703], [1.413, 7.284, 13.352], [-4.212, 4.932, 13.762], [-4.341, 9.923, 15.279], [-0.387, 7.928, 15.24], [-2.312, 4.008, 15.21], [2.533, 8.892, 15.194], [-3.349, 6.942, 15.232], [-1.405, 10.854, 15.143], [0.577, 4.947, 15.211], [-6.316, 5.93, 15.244], [-2.361, 8.935, 16.631], [-1.358, 6.001, 16.643], [1.516, 6.954, 16.631], [-5.311, 7.937, 16.681], [-4.31, 4.992, 16.651], [0.572, 9.912, 16.652], [-0.382, 3.032, 16.66], [-3.32, 11.852, 16.694], [-3.328, 6.994, 18.156], [-2.337, 4.027, 18.148], [0.584, 5.032, 18.143], [-6.296, 5.966, 18.165], [-1.345, 10.888, 18.126], [-0.407, 7.976, 18.169], [2.527, 8.931, 18.193], [-4.32, 9.949, 18.195], [-2.335, 9.004, 19.705], [-1.383, 6.022, 19.64], [1.564, 7.005, 19.673], [-5.279, 7.973, 19.632], [-4.296, 5.064, 19.608], [0.637, 9.9, 19.685], [-0.419, 3.009, 19.647], [-3.368, 11.899, 19.75]]}}, {"contact_face": "(100)", "contact_strains_percent": [-3.4, -3.4], "area_angstrom2": 76.9, "formula": "Ga36Ge40Ir38Si46", "electron_barrier_eV": 0.79, "hole_barrier_eV": 0.24, "interface_energy_J_per_m2": 0.47, "rough_electron_barriers_at_the_semiconductors_upper_and_lower_faces_from_the_field_in_its_middle_eV": [0.97, 0.61], "k_mesh": [4, 4, 1], "largest_force_eV_per_angstrom": 0.085, "relaxation_settled": true, "thickest_mixed_layer_angstrom": 1.4, "contact_atoms": 74, "contact_atoms_over_3.6_angstrom_from_the_semiconductors": 49, "structure_from_the_learned_potential": {"lattice_angstrom": [[3.921, 7.841, 0.0], [-7.841, 3.921, 0.0], [1.272, 4.207, 37.72]], "species": ["Ir", "Ir", "Ir", "Ir", "Ir", "Ir", "Ir", "Ir", "Ir", "Ga", "Ga", "Ga", "Ga", "Ga", "Ga", "Ga", "Ga", "Ga", "Ir", "Ir", "Ir", "Ir", "Ir", "Ir", "Ir", "Ir", "Ir", "Si", "Si", "Si", "Si", "Si", "Si", "Ir", "Ge", "Ge", "Ge", "Ge", "Ge", "Si", "Si", "Si", "Si", "Si", "Ge", "Ge", "Ge", "Ge", "Ge", "Si", "Si", "Si", "Si", "Si", "Ge", "Ge", "Ge", "Ge", "Ge", "Si", "Si", "Si", "Si", "Si", "Ge", "Ge", "Ge", "Ge", "Ge", "Si", "Si", "Si", "Si", "Si", "Ge", "Ge", "Ge", "Ge", "Ge", "Si", "Si", "Si", "Si", "Si", "Ge", "Ge", "Ge", "Ge", "Ge", "Si", "Si", "Si", "Si", "Si", "Ge", "Ge", "Ge", "Ge", "Ge", "Si", "Si", "Si", "Si", "Si", "Ge", "Ge", "Ge", "Ge", "Ge", "Si", "Si", "Si", "Si", "Si", "Ir", "Ga", "Ga", "Ga", "Ga", "Ga", "Ga", "Ga", "Ga", "Ga", "Ir", "Ir", "Ir", "Ir", "Ir", "Ir", "Ir", "Ir", "Ir", "Ga", "Ga", "Ga", "Ga", "Ga", "Ga", "Ga", "Ga", "Ga", "Ir", "Ir", "Ir", "Ir", "Ir", "Ir", "Ir", "Ir", "Ir", "Ga", "Ga", "Ga", "Ga", "Ga", "Ga", "Ga", "Ga", "Ga"], "cartesian_positions_angstrom": [[-4.057, 11.4, -17.021], [-5.358, 8.798, -16.99], [-6.646, 6.222, -16.999], [-1.405, 10.088, -16.929], [-0.147, 6.208, -16.949], [1.161, 8.798, -16.929], [-1.462, 3.644, -16.958], [-4.017, 4.908, -16.951], [-2.705, 7.457, -16.924], [-5.959, 4.228, -15.476], [-0.794, 1.68, -15.474], [-3.356, 9.398, -15.432], [0.484, 4.285, -15.414], [-3.368, 3.005, -15.324], [1.756, 6.798, -15.299], [-0.801, 8.098, -15.295], [-4.553, 6.83, -15.29], [-2.014, 5.583, -15.122], [-6.623, 6.213, -13.943], [-3.986, 11.408, -13.908], [-5.313, 8.772, -13.827], [1.183, 8.848, -13.745], [-1.369, 10.109, -13.56], [-1.313, 3.574, -13.441], [-0.036, 6.127, -13.35], [-3.852, 4.976, -13.332], [-2.587, 7.568, -13.17], [-6.024, 4.252, -12.587], [-0.75, 1.473, -12.499], [-3.628, 9.55, -12.385], [-3.292, 2.946, -12.278], [0.805, 4.085, -12.242], [-0.492, 8.116, -12.145], [-5.83, 6.091, -11.257], [-3.416, 6.307, -11.246], [0.15, 5.87, -10.676], [0.021, 9.65, -10.272], [-0.13, 1.102, -10.234], [-3.867, 10.361, -10.16], [-1.88, 5.879, -9.339], [1.94, 5.939, -9.054], [-5.912, 5.886, -9.002], [-1.917, 9.888, -8.925], [-1.966, 1.839, -8.903], [-1.944, 3.966, -7.762], [-1.975, 7.783, -7.746], [1.931, 3.953, -7.662], [-5.815, 3.978, -7.542], [1.913, 7.78, -7.504], [-0.075, 7.823, -6.228], [-3.843, 3.942, -6.237], [-3.923, 7.828, -6.289], [0.012, -0.004, -6.214], [-0.023, 3.94, -6.272], [-3.921, 1.96, -4.852], [-3.921, 5.881, -4.852], [-3.921, 9.802, -4.852], [0.0, 1.96, -4.852], [0.0, 5.881, -4.852], [1.96, 5.881, -3.465], [-1.96, 1.96, -3.465], [-1.96, 5.881, -3.465], [-1.96, 9.802, -3.465], [-5.881, 5.881, -3.465], [1.96, 7.841, -2.079], [-1.96, 3.921, -2.079], [-1.96, 7.841, -2.079], [-5.881, 3.921, -2.079], [1.96, 3.921, -2.079], [-3.921, 7.841, -0.693], [0.0, 0.0, -0.693], [0.0, 3.921, -0.693], [0.0, 7.841, -0.693], [-3.921, 3.921, -0.693], [-3.921, 9.802, 0.693], [0.0, 1.96, 0.693], [0.0, 5.881, 0.693], [-3.921, 1.96, 0.693], [-3.921, 5.881, 0.693], [-1.96, 5.881, 2.079], [-1.96, 9.802, 2.079], [-5.881, 5.881, 2.079], [1.96, 5.881, 2.079], [-1.96, 1.96, 2.079], [-1.96, 7.841, 3.465], [-5.881, 3.921, 3.465], [1.96, 3.921, 3.465], [1.96, 7.841, 3.465], [-1.96, 3.921, 3.465], [0.0, 3.921, 4.852], [0.0, 7.841, 4.852], [-3.921, 3.921, 4.852], [-3.921, 7.841, 4.852], [0.0, 0.0, 4.852], [-0.038, 5.9, 6.206], [-3.842, 1.94, 6.262], [-3.988, 5.899, 6.246], [-3.885, 9.79, 6.244], [-0.007, 1.944, 6.268], [-2.014, 5.968, 7.579], [1.928, 5.872, 7.547], [-5.928, 5.915, 7.708], [-1.879, 9.739, 7.631], [-1.904, 1.867, 7.746], [-1.886, 4.003, 8.871], [-5.844, 3.883, 8.992], [1.84, 4.005, 9.039], [1.917, 7.649, 9.163], [-1.93, 7.805, 9.18], [-0.146, 9.443, 10.714], [-4.026, 8.554, 10.243], [-3.786, 3.841, 10.255], [-3.819, 10.93, 10.241], [-0.119, 4.648, 10.369], [-0.003, 7.138, 10.741], [-0.724, 3.342, 12.492], [-3.447, 4.51, 12.593], [1.576, 8.363, 12.615], [-4.603, 8.416, 12.607], [-0.974, 9.794, 12.86], [-3.491, 11.096, 12.625], [-1.894, 7.08, 12.617], [0.577, 5.817, 12.748], [-6.024, 5.862, 12.789], [-0.267, 1.319, 13.972], [-2.774, 2.587, 14.138], [-3.983, 6.475, 14.084], [-5.436, 3.924, 14.309], [-2.804, 9.077, 14.306], [1.195, 3.905, 14.278], [2.482, 6.497, 14.273], [-1.444, 5.141, 14.284], [-0.158, 7.78, 14.457], [-6.057, 5.863, 15.883], [-0.79, 3.192, 15.863], [1.857, 8.459, 15.883], [-3.418, 4.526, 15.866], [-0.794, 9.775, 15.902], [-3.449, 11.094, 15.894], [-4.74, 8.436, 15.93], [-2.146, 7.11, 15.921], [0.505, 5.812, 15.959], [1.15, 3.858, 17.54], [-4.075, 6.478, 17.506], [-1.469, 5.163, 17.547], [-0.158, 1.266, 17.514], [-5.386, 3.889, 17.467], [-2.757, 2.568, 17.458], [2.465, 6.491, 17.577], [-2.771, 9.102, 17.498], [-0.158, 7.794, 17.56], [0.48, 5.843, 19.154], [-4.704, 8.428, 19.146], [-2.122, 7.135, 19.133], [-0.839, 3.207, 19.151], [-6.015, 5.802, 19.141], [-3.432, 4.513, 19.113], [1.789, 8.473, 19.124], [-3.389, 11.064, 19.13], [-0.806, 9.775, 19.086]]}, "structure_relaxed_in_r2scan": {"lattice_angstrom": [[3.921, 7.841, 0.0], [-7.841, 3.921, 0.0], [1.253, 4.183, 37.584]], "species": ["Ir", "Ir", "Ir", "Ir", "Ir", "Ir", "Ir", "Ir", "Ir", "Ga", "Ga", "Ga", "Ga", "Ga", "Ga", "Ga", "Ga", "Ga", "Ir", "Ir", "Ir", "Ir", "Ir", "Ir", "Ir", "Ir", "Ir", "Si", "Si", "Si", "Si", "Si", "Si", "Ir", "Ge", "Ge", "Ge", "Ge", "Ge", "Si", "Si", "Si", "Si", "Si", "Ge", "Ge", "Ge", "Ge", "Ge", "Si", "Si", "Si", "Si", "Si", "Ge", "Ge", "Ge", "Ge", "Ge", "Si", "Si", "Si", "Si", "Si", "Ge", "Ge", "Ge", "Ge", "Ge", "Si", "Si", "Si", "Si", "Si", "Ge", "Ge", "Ge", "Ge", "Ge", "Si", "Si", "Si", "Si", "Si", "Ge", "Ge", "Ge", "Ge", "Ge", "Si", "Si", "Si", "Si", "Si", "Ge", "Ge", "Ge", "Ge", "Ge", "Si", "Si", "Si", "Si", "Si", "Ge", "Ge", "Ge", "Ge", "Ge", "Si", "Si", "Si", "Si", "Si", "Ir", "Ga", "Ga", "Ga", "Ga", "Ga", "Ga", "Ga", "Ga", "Ga", "Ir", "Ir", "Ir", "Ir", "Ir", "Ir", "Ir", "Ir", "Ir", "Ga", "Ga", "Ga", "Ga", "Ga", "Ga", "Ga", "Ga", "Ga", "Ir", "Ir", "Ir", "Ir", "Ir", "Ir", "Ir", "Ir", "Ir", "Ga", "Ga", "Ga", "Ga", "Ga", "Ga", "Ga", "Ga", "Ga"], "cartesian_positions_angstrom": [[-4.026, 11.423, -16.974], [-5.313, 8.816, -16.952], [-6.626, 6.241, -16.972], [-1.377, 10.105, -16.88], [-0.097, 6.227, -17.014], [1.201, 8.819, -16.882], [-1.437, 3.662, -16.901], [-4.009, 4.919, -16.956], [-2.68, 7.475, -16.871], [-5.923, 4.254, -15.455], [-0.768, 1.712, -15.436], [-3.319, 9.407, -15.39], [0.502, 4.342, -15.39], [-3.342, 3.051, -15.288], [1.748, 6.814, -15.26], [-0.762, 8.074, -15.248], [-4.49, 6.832, -15.224], [-1.956, 5.621, -15.06], [-6.603, 6.243, -13.959], [-3.946, 11.438, -13.904], [-5.294, 8.798, -13.837], [1.208, 8.899, -13.747], [-1.34, 10.155, -13.56], [-1.279, 3.567, -13.395], [-0.014, 6.14, -13.315], [-3.83, 4.978, -13.341], [-2.553, 7.619, -13.142], [-5.993, 4.298, -12.598], [-0.699, 1.48, -12.473], [-3.623, 9.574, -12.385], [-3.27, 2.969, -12.251], [0.858, 4.102, -12.243], [-0.456, 8.144, -12.135], [-5.854, 6.1, -11.212], [-3.462, 6.365, -11.251], [0.165, 5.839, -10.64], [0.014, 9.644, -10.27], [-0.168, 1.067, -10.196], [-3.889, 10.334, -10.156], [-1.902, 5.874, -9.358], [1.947, 5.912, -9.019], [-5.985, 5.872, -8.964], [-1.93, 9.873, -8.924], [-2.004, 1.82, -8.873], [-1.955, 3.963, -7.765], [-1.975, 7.772, -7.746], [1.922, 3.939, -7.636], [-5.826, 3.95, -7.536], [1.905, 7.76, -7.485], [-0.083, 7.82, -6.22], [-3.851, 3.938, -6.236], [-3.921, 7.825, -6.281], [0.007, -0.008, -6.207], [-0.034, 3.94, -6.265], [-3.921, 1.96, -4.852], [-3.921, 5.881, -4.852], [-3.921, 9.802, -4.852], [0.0, 1.96, -4.852], [0.0, 5.881, -4.852], [1.96, 5.881, -3.465], [-1.96, 1.96, -3.465], [-1.96, 5.881, -3.465], [-1.96, 9.802, -3.465], [-5.881, 5.881, -3.465], [1.96, 7.841, -2.079], [-1.96, 3.921, -2.079], [-1.96, 7.841, -2.079], [-5.881, 3.921, -2.079], [1.96, 3.921, -2.079], [-3.921, 7.841, -0.693], [0.0, 0.0, -0.693], [0.0, 3.921, -0.693], [0.0, 7.841, -0.693], [-3.921, 3.921, -0.693], [-3.921, 9.802, 0.693], [0.0, 1.96, 0.693], [0.0, 5.881, 0.693], [-3.921, 1.96, 0.693], [-3.921, 5.881, 0.693], [-1.96, 5.881, 2.079], [-1.96, 9.802, 2.079], [-5.881, 5.881, 2.079], [1.96, 5.881, 2.079], [-1.96, 1.96, 2.079], [-1.96, 7.841, 3.465], [-5.881, 3.921, 3.465], [1.96, 3.921, 3.465], [1.96, 7.841, 3.465], [-1.96, 3.921, 3.465], [0.0, 3.921, 4.852], [0.0, 7.841, 4.852], [-3.921, 3.921, 4.852], [-3.921, 7.841, 4.852], [0.0, 0.0, 4.852], [-0.032, 5.907, 6.205], [-3.863, 1.94, 6.261], [-3.981, 5.905, 6.244], [-3.901, 9.792, 6.254], [-0.014, 1.943, 6.259], [-2.005, 5.966, 7.569], [1.915, 5.867, 7.567], [-5.93, 5.92, 7.684], [-1.898, 9.749, 7.633], [-1.92, 1.874, 7.725], [-1.884, 4.0, 8.854], [-5.869, 3.9, 8.982], [1.814, 3.985, 9.051], [1.906, 7.671, 9.16], [-1.96, 7.818, 9.17], [-0.154, 9.393, 10.606], [-4.053, 8.576, 10.216], [-3.792, 3.813, 10.215], [-3.843, 10.958, 10.227], [-0.142, 4.641, 10.359], [-0.01, 7.115, 10.771], [-0.729, 3.326, 12.473], [-3.454, 4.48, 12.565], [1.576, 8.353, 12.627], [-4.561, 8.4, 12.587], [-0.931, 9.758, 12.788], [-3.464, 11.07, 12.608], [-1.871, 7.045, 12.642], [0.605, 5.788, 12.73], [-6.005, 5.855, 12.745], [-0.236, 1.305, 13.959], [-2.768, 2.583, 14.128], [-3.964, 6.448, 14.078], [-5.415, 3.886, 14.266], [-2.771, 9.082, 14.28], [1.225, 3.892, 14.265], [2.499, 6.481, 14.267], [-1.416, 5.113, 14.31], [-0.141, 7.77, 14.463], [-6.037, 5.833, 15.816], [-0.767, 3.168, 15.821], [1.865, 8.452, 15.85], [-3.415, 4.519, 15.821], [-0.785, 9.764, 15.863], [-3.422, 11.088, 15.837], [-4.713, 8.421, 15.868], [-2.128, 7.103, 15.889], [0.516, 5.806, 15.924], [1.167, 3.856, 17.471], [-4.07, 6.477, 17.446], [-1.455, 5.157, 17.523], [-0.129, 1.253, 17.448], [-5.37, 3.881, 17.423], [-2.746, 2.56, 17.372], [2.481, 6.481, 17.497], [-2.761, 9.096, 17.428], [-0.143, 7.777, 17.549], [0.501, 5.832, 19.088], [-4.703, 8.422, 19.069], [-2.121, 7.13, 19.062], [-0.803, 3.197, 19.064], [-6.002, 5.8, 19.066], [-3.428, 4.518, 19.041], [1.818, 8.459, 19.038], [-3.384, 11.062, 19.056], [-0.802, 9.767, 19.021]]}}, {"contact_face": "(110)", "contact_strains_percent": [2.4, -3.4], "area_angstrom2": 76.9, "formula": "Ga42Ge43Ir43Si48", "electron_barrier_eV": 0.88, "hole_barrier_eV": 0.16, "interface_energy_J_per_m2": 0.51, "rough_electron_barriers_at_the_semiconductors_upper_and_lower_faces_from_the_field_in_its_middle_eV": [0.78, 0.97], "k_mesh": [4, 4, 1], "largest_force_eV_per_angstrom": 0.059, "relaxation_settled": true, "thickest_mixed_layer_angstrom": 2.8, "contact_atoms": 85, "contact_atoms_over_3.6_angstrom_from_the_semiconductors": 54, "structure_from_the_learned_potential": {"lattice_angstrom": [[3.921, 7.841, 0.0], [-7.841, 3.921, 0.0], [-0.673, -2.238, 40.897]], "species": ["Ga", "Ga", "Ga", "Ga", "Ga", "Ga", "Ir", "Ir", "Ir", "Ir", "Ir", "Ir", "Ir", "Ir", "Ga", "Ga", "Ir", "Ir", "Ga", "Ga", "Ga", "Ga", "Si", "Ir", "Si", "Ir", "Si", "Si", "Si", "Si", "Ir", "Ge", "Ge", "Ge", "Ge", "Ge", "Si", "Si", "Si", "Si", "Si", "Ge", "Ge", "Ge", "Ge", "Ge", "Si", "Si", "Si", "Si", "Si", "Ge", "Ge", "Ge", "Ge", "Ge", "Si", "Si", "Si", "Si", "Si", "Ge", "Ge", "Ge", "Ge", "Ge", "Si", "Si", "Si", "Si", "Si", "Ge", "Ge", "Ge", "Ge", "Ge", "Si", "Si", "Si", "Si", "Si", "Ge", "Ge", "Ge", "Ge", "Ge", "Si", "Si", "Si", "Si", "Si", "Ge", "Ge", "Ge", "Ge", "Ge", "Si", "Si", "Si", "Si", "Si", "Ge", "Ge", "Ge", "Ge", "Ge", "Si", "Si", "Si", "Si", "Si", "Ge", "Ge", "Ge", "Ir", "Ir", "Ir", "Ir", "Ir", "Ir", "Ga", "Si", "Ga", "Ga", "Ga", "Ga", "Ga", "Si", "Ir", "Ir", "Ir", "Ir", "Ir", "Ir", "Ga", "Ga", "Ga", "Ga", "Ga", "Ga", "Ir", "Ir", "Ir", "Ir", "Ir", "Ir", "Ga", "Ga", "Ga", "Ga", "Ga", "Ga", "Ir", "Ir", "Ir", "Ir", "Ir", "Ir", "Ga", "Ga", "Ga", "Ga", "Ga", "Ga", "Ir", "Ir", "Ir", "Ir", "Ir", "Ir", "Ga", "Ga", "Ga", "Ga", "Ga", "Ga"], "cartesian_positions_angstrom": [[2.532, 6.269, -16.439], [-0.256, 7.66, -16.349], [0.392, 2.47, -16.395], [-4.838, 4.97, -16.316], [-2.896, 8.904, -16.275], [-2.274, 3.737, -16.294], [-1.895, 1.196, -16.43], [-7.103, 3.8, -16.535], [-5.124, 7.616, -16.305], [0.07, 5.022, -16.374], [-0.717, 10.164, -16.266], [-2.56, 6.288, -16.27], [1.306, 6.914, -14.492], [-6.251, 5.837, -14.217], [-0.474, 0.408, -14.3], [-1.044, 6.037, -14.204], [-1.057, 2.974, -14.152], [-3.928, 4.026, -14.026], [-3.778, 6.639, -14.038], [2.011, 4.546, -13.91], [-3.066, 1.545, -13.918], [-1.697, 9.672, -13.897], [-6.196, 4.034, -12.734], [-3.988, 10.181, -12.636], [-2.007, 4.306, -12.543], [-0.53, 7.918, -12.317], [0.498, 2.904, -12.292], [1.546, 6.826, -12.166], [-2.97, 8.015, -12.155], [-4.188, 4.076, -11.531], [1.629, 4.752, -11.217], [-0.642, 5.723, -11.004], [-0.082, 9.644, -10.57], [-4.014, 6.25, -10.421], [0.053, 1.497, -10.3], [-3.796, 10.6, -10.26], [2.05, 5.818, -9.096], [-2.019, 1.9, -9.14], [-2.056, 5.913, -9.055], [-1.874, 9.876, -8.994], [-5.891, 5.951, -8.942], [-1.981, 3.892, -7.72], [1.887, 7.81, -7.698], [-1.966, 7.867, -7.655], [-5.808, 3.961, -7.576], [1.971, 3.971, -7.566], [-0.015, 7.841, -6.247], [-3.873, 3.92, -6.221], [-3.902, 7.842, -6.224], [-0.022, -0.003, -6.286], [-0.033, 3.931, -6.263], [-3.921, 1.96, -4.852], [-3.921, 5.881, -4.852], [-3.921, 9.802, -4.852], [0.0, 1.96, -4.852], [0.0, 5.881, -4.852], [1.96, 5.881, -3.465], [-1.96, 1.96, -3.465], [-1.96, 5.881, -3.465], [-1.96, 9.802, -3.465], [-5.881, 5.881, -3.465], [1.96, 7.841, -2.079], [-1.96, 3.921, -2.079], [-1.96, 7.841, -2.079], [-5.881, 3.921, -2.079], [1.96, 3.921, -2.079], [-3.921, 7.841, -0.693], [0.0, 0.0, -0.693], [0.0, 3.921, -0.693], [0.0, 7.841, -0.693], [-3.921, 3.921, -0.693], [-3.921, 9.802, 0.693], [0.0, 1.96, 0.693], [0.0, 5.881, 0.693], [-3.921, 1.96, 0.693], [-3.921, 5.881, 0.693], [-1.96, 5.881, 2.079], [-1.96, 9.802, 2.079], [-5.881, 5.881, 2.079], [1.96, 5.881, 2.079], [-1.96, 1.96, 2.079], [-1.96, 7.841, 3.465], [-5.881, 3.921, 3.465], [1.96, 3.921, 3.465], [1.96, 7.841, 3.465], [-1.96, 3.921, 3.465], [0.0, 3.921, 4.852], [0.0, 7.841, 4.852], [-3.921, 3.921, 4.852], [-3.921, 7.841, 4.852], [0.0, 0.0, 4.852], [-0.014, 5.893, 6.275], [-3.925, 1.958, 6.268], [-3.919, 5.858, 6.27], [-3.914, 9.79, 6.209], [0.015, 1.977, 6.21], [1.99, 5.955, 7.611], [-5.899, 5.812, 7.641], [-1.923, 1.916, 7.614], [-1.996, 9.87, 7.652], [-1.978, 5.846, 7.722], [1.967, 3.939, 8.861], [2.598, 7.867, 9.003], [-2.007, 7.891, 8.996], [-6.502, 3.927, 9.094], [-1.989, 3.815, 9.058], [0.08, 3.588, 10.258], [-4.003, 8.111, 10.312], [-0.428, 8.092, 10.767], [-3.394, 3.664, 11.039], [0.038, 1.487, 11.369], [-4.036, 10.278, 11.393], [-4.369, 5.971, 11.388], [0.338, 5.826, 11.427], [1.905, 7.88, 11.418], [-5.898, 4.019, 11.581], [-2.063, 5.669, 12.222], [-0.166, 9.713, 12.411], [0.2, 3.749, 12.719], [-4.041, 7.978, 12.859], [-1.682, 2.118, 13.119], [-1.699, 7.806, 13.087], [-2.539, 10.214, 13.494], [-6.118, 5.94, 13.57], [0.976, 7.79, 13.764], [1.933, 5.383, 13.774], [-3.991, 4.119, 13.584], [-1.473, 4.608, 14.152], [-0.605, 2.748, 15.432], [-0.977, 8.587, 15.188], [-3.752, 9.481, 15.579], [-5.801, 5.54, 16.017], [-3.022, 4.617, 15.884], [1.442, 6.732, 15.934], [-0.192, 0.251, 15.783], [-3.815, 6.952, 15.275], [-2.77, 1.732, 15.953], [-5.367, 3.086, 15.959], [-1.028, 6.216, 16.071], [1.536, 4.164, 16.1], [-6.76, 3.485, 18.089], [-4.722, 7.506, 18.08], [-1.489, 0.945, 18.049], [0.424, 4.886, 18.198], [-4.129, 2.248, 18.048], [-2.172, 6.138, 18.261], [-4.428, 4.886, 18.116], [-2.404, 8.633, 17.637], [0.745, 2.251, 18.069], [2.799, 6.121, 18.017], [-1.79, 3.568, 17.962], [0.148, 7.503, 18.09], [-3.805, 9.404, 20.206], [-5.779, 5.472, 20.236], [1.425, 6.83, 20.262], [-0.557, 2.865, 20.233], [-1.192, 8.114, 20.223], [-3.192, 4.127, 20.298], [-5.453, 2.835, 20.194], [-3.491, 6.805, 20.258], [-0.228, 0.255, 20.216], [1.766, 4.17, 20.211], [-2.834, 1.571, 20.212], [-0.895, 5.477, 20.303], [-4.798, 7.38, 22.338], [-6.744, 3.52, 22.303], [0.431, 4.802, 22.361], [-1.554, 0.9, 22.359], [-2.218, 6.068, 22.403], [-4.177, 2.169, 22.394], [-2.496, 8.7, 22.368], [-4.492, 4.773, 22.438], [2.706, 6.123, 22.345], [0.741, 2.18, 22.418], [0.04, 7.432, 22.402], [-1.871, 3.477, 22.441]]}, "structure_relaxed_in_r2scan": {"lattice_angstrom": [[3.921, 7.841, 0.0], [-7.841, 3.921, 0.0], [-0.651, -2.186, 40.845]], "species": ["Ga", "Ga", "Ga", "Ga", "Ga", "Ga", "Ir", "Ir", "Ir", "Ir", "Ir", "Ir", "Ir", "Ir", "Ga", "Ga", "Ir", "Ir", "Ga", "Ga", "Ga", "Ga", "Si", "Ir", "Si", "Ir", "Si", "Si", "Si", "Si", "Ir", "Ge", "Ge", "Ge", "Ge", "Ge", "Si", "Si", "Si", "Si", "Si", "Ge", "Ge", "Ge", "Ge", "Ge", "Si", "Si", "Si", "Si", "Si", "Ge", "Ge", "Ge", "Ge", "Ge", "Si", "Si", "Si", "Si", "Si", "Ge", "Ge", "Ge", "Ge", "Ge", "Si", "Si", "Si", "Si", "Si", "Ge", "Ge", "Ge", "Ge", "Ge", "Si", "Si", "Si", "Si", "Si", "Ge", "Ge", "Ge", "Ge", "Ge", "Si", "Si", "Si", "Si", "Si", "Ge", "Ge", "Ge", "Ge", "Ge", "Si", "Si", "Si", "Si", "Si", "Ge", "Ge", "Ge", "Ge", "Ge", "Si", "Si", "Si", "Si", "Si", "Ge", "Ge", "Ge", "Ir", "Ir", "Ir", "Ir", "Ir", "Ir", "Ga", "Si", "Ga", "Ga", "Ga", "Ga", "Ga", "Si", "Ir", "Ir", "Ir", "Ir", "Ir", "Ir", "Ga", "Ga", "Ga", "Ga", "Ga", "Ga", "Ir", "Ir", "Ir", "Ir", "Ir", "Ir", "Ga", "Ga", "Ga", "Ga", "Ga", "Ga", "Ir", "Ir", "Ir", "Ir", "Ir", "Ir", "Ga", "Ga", "Ga", "Ga", "Ga", "Ga", "Ir", "Ir", "Ir", "Ir", "Ir", "Ir", "Ga", "Ga", "Ga", "Ga", "Ga", "Ga"], "cartesian_positions_angstrom": [[2.528, 6.286, -16.4], [-0.252, 7.685, -16.312], [0.403, 2.476, -16.346], [-4.831, 4.99, -16.282], [-2.887, 8.94, -16.223], [-2.265, 3.75, -16.231], [-1.87, 1.226, -16.397], [-7.098, 3.817, -16.506], [-5.122, 7.647, -16.314], [0.064, 4.995, -16.34], [-0.679, 10.198, -16.298], [-2.527, 6.324, -16.258], [1.297, 6.963, -14.487], [-6.213, 5.854, -14.206], [-0.437, 0.406, -14.27], [-1.009, 6.031, -14.174], [-1.024, 2.989, -14.097], [-3.856, 4.068, -14.029], [-3.764, 6.65, -14.047], [2.127, 4.598, -13.918], [-3.036, 1.564, -13.846], [-1.669, 9.651, -13.899], [-6.129, 4.023, -12.762], [-3.942, 10.181, -12.655], [-1.961, 4.262, -12.432], [-0.518, 7.904, -12.311], [0.6, 2.944, -12.277], [1.588, 6.884, -12.172], [-2.987, 8.008, -12.178], [-4.178, 4.108, -11.495], [1.755, 4.811, -11.25], [-0.566, 5.718, -10.944], [-0.077, 9.637, -10.568], [-4.019, 6.286, -10.422], [0.055, 1.498, -10.293], [-3.817, 10.589, -10.238], [2.049, 5.77, -9.056], [-2.026, 1.904, -9.135], [-2.058, 5.906, -9.05], [-1.88, 9.856, -9.0], [-5.885, 5.926, -8.926], [-1.989, 3.89, -7.713], [1.868, 7.799, -7.707], [-1.965, 7.856, -7.648], [-5.824, 3.941, -7.574], [1.96, 3.927, -7.539], [-0.021, 7.844, -6.238], [-3.883, 3.915, -6.218], [-3.9, 7.838, -6.217], [-0.033, -0.01, -6.284], [-0.045, 3.929, -6.248], [-3.921, 1.96, -4.852], [-3.921, 5.881, -4.852], [-3.921, 9.802, -4.852], [0.0, 1.96, -4.852], [0.0, 5.881, -4.852], [1.96, 5.881, -3.465], [-1.96, 1.96, -3.465], [-1.96, 5.881, -3.465], [-1.96, 9.802, -3.465], [-5.881, 5.881, -3.465], [1.96, 7.841, -2.079], [-1.96, 3.921, -2.079], [-1.96, 7.841, -2.079], [-5.881, 3.921, -2.079], [1.96, 3.921, -2.079], [-3.921, 7.841, -0.693], [0.0, 0.0, -0.693], [0.0, 3.921, -0.693], [0.0, 7.841, -0.693], [-3.921, 3.921, -0.693], [-3.921, 9.802, 0.693], [0.0, 1.96, 0.693], [0.0, 5.881, 0.693], [-3.921, 1.96, 0.693], [-3.921, 5.881, 0.693], [-1.96, 5.881, 2.079], [-1.96, 9.802, 2.079], [-5.881, 5.881, 2.079], [1.96, 5.881, 2.079], [-1.96, 1.96, 2.079], [-1.96, 7.841, 3.465], [-5.881, 3.921, 3.465], [1.96, 3.921, 3.465], [1.96, 7.841, 3.465], [-1.96, 3.921, 3.465], [0.0, 3.921, 4.852], [0.0, 7.841, 4.852], [-3.921, 3.921, 4.852], [-3.921, 7.841, 4.852], [0.0, 0.0, 4.852], [-0.022, 5.893, 6.265], [-3.932, 1.96, 6.261], [-3.923, 5.858, 6.263], [-3.924, 9.792, 6.203], [0.008, 1.977, 6.214], [1.977, 5.963, 7.6], [-5.898, 5.815, 7.64], [-1.938, 1.917, 7.61], [-2.003, 9.867, 7.634], [-1.981, 5.846, 7.701], [1.954, 3.95, 8.865], [2.588, 7.865, 8.98], [-1.997, 7.89, 8.98], [-6.516, 3.914, 9.067], [-2.001, 3.824, 9.051], [0.064, 3.579, 10.251], [-3.992, 8.112, 10.307], [-0.324, 8.17, 10.649], [-3.464, 3.708, 10.986], [0.02, 1.468, 11.297], [-4.035, 10.268, 11.454], [-4.401, 6.006, 11.431], [0.254, 5.868, 11.484], [1.913, 7.853, 11.418], [-5.916, 4.018, 11.592], [-2.107, 5.65, 12.28], [-0.171, 9.722, 12.372], [0.196, 3.741, 12.706], [-3.994, 8.003, 12.862], [-1.681, 2.082, 13.048], [-1.647, 7.807, 13.019], [-2.479, 10.198, 13.51], [-6.227, 5.817, 13.558], [1.049, 7.817, 13.808], [1.952, 5.397, 13.764], [-3.945, 4.128, 13.566], [-1.376, 4.635, 14.196], [-0.606, 2.601, 15.307], [-0.965, 8.594, 15.164], [-3.679, 9.498, 15.619], [-5.781, 5.529, 16.001], [-3.017, 4.589, 15.853], [1.427, 6.638, 15.965], [-0.225, 0.183, 15.766], [-3.872, 6.97, 15.254], [-2.793, 1.763, 15.916], [-5.312, 3.097, 15.953], [-1.08, 6.271, 16.062], [1.362, 4.108, 16.089], [-6.757, 3.468, 18.054], [-4.716, 7.49, 18.056], [-1.478, 0.954, 17.989], [0.464, 4.883, 18.267], [-4.131, 2.196, 18.059], [-2.157, 6.096, 18.28], [-4.398, 4.869, 18.082], [-2.381, 8.593, 17.63], [0.748, 2.255, 18.042], [2.812, 6.089, 18.006], [-1.757, 3.57, 17.929], [0.162, 7.472, 18.095], [-3.798, 9.41, 20.226], [-5.768, 5.484, 20.175], [1.473, 6.882, 20.252], [-0.543, 2.868, 20.218], [-1.182, 8.114, 20.23], [-3.188, 4.116, 20.28], [-5.444, 2.84, 20.179], [-3.488, 6.821, 20.235], [-0.204, 0.274, 20.185], [1.795, 4.182, 20.222], [-2.814, 1.583, 20.197], [-0.87, 5.486, 20.309], [-4.786, 7.4, 22.324], [-6.707, 3.57, 22.277], [0.453, 4.83, 22.351], [-1.512, 0.95, 22.343], [-2.19, 6.109, 22.371], [-4.144, 2.189, 22.4], [-2.484, 8.744, 22.35], [-4.465, 4.805, 22.4], [2.725, 6.171, 22.336], [0.767, 2.212, 22.383], [0.085, 7.462, 22.381], [-1.852, 3.511, 22.421]]}}, {"contact_face": "(210)", "contact_strains_percent": [5.8, -5.4], "area_angstrom2": 61.5, "formula": "Ga26Ge32Ir29Si36", "electron_barrier_eV": 0.75, "hole_barrier_eV": 0.28, "interface_energy_J_per_m2": 0.36, "k_mesh": [4, 4, 1], "largest_force_eV_per_angstrom": 0.084, "relaxation_settled": true, "thickest_mixed_layer_angstrom": 1.7, "contact_atoms": 55, "contact_atoms_over_3.6_angstrom_from_the_semiconductors": 29, "structure_from_the_learned_potential": {"lattice_angstrom": [[-7.841, 0.0, 0.0], [-3.921, -7.841, 0.0], [0.46, 1.333, 36.213]], "species": ["Ga", "Ga", "Ga", "Ir", "Ir", "Ir", "Ga", "Ga", "Ga", "Ir", "Ir", "Si", "Ga", "Ga", "Ir", "Ir", "Si", "Si", "Si", "Ir", "Ge", "Ge", "Ge", "Ge", "Si", "Si", "Si", "Si", "Ge", "Ge", "Ge", "Ge", "Si", "Si", "Si", "Si", "Ge", "Ge", "Ge", "Ge", "Si", "Si", "Si", "Si", "Ge", "Ge", "Ge", "Ge", "Si", "Si", "Si", "Si", "Ge", "Ge", "Ge", "Ge", "Si", "Si", "Si", "Si", "Ge", "Ge", "Ge", "Ge", "Si", "Si", "Si", "Si", "Ge", "Ge", "Ge", "Ge", "Si", "Si", "Si", "Si", "Ge", "Ge", "Ge", "Ge", "Si", "Si", "Si", "Si", "Ir", "Ir", "Ir", "Ga", "Ga", "Ga", "Ir", "Ir", "Ir", "Ga", "Ga", "Ga", "Ir", "Ir", "Ir", "Ga", "Ga", "Ga", "Ir", "Ir", "Ir", "Ga", "Ga", "Ga", "Ir", "Ir", "Ir", "Ga", "Ga", "Ga", "Ir", "Ir", "Ir", "Ga", "Ga", "Ga", "Ir", "Ir", "Ir"], "cartesian_positions_angstrom": [[-1.257, -1.64, -15.778], [-7.842, -4.31, -15.618], [-6.576, -6.656, -15.446], [-3.779, -1.1, -15.066], [-2.617, -3.796, -15.034], [-9.303, -6.505, -14.903], [-5.191, -3.162, -14.459], [-6.81, -0.704, -14.361], [-4.034, -5.808, -14.161], [-7.988, -2.851, -13.629], [-1.392, -0.108, -13.681], [-2.517, -2.164, -13.241], [-4.863, -0.193, -12.844], [-9.596, -4.835, -12.783], [-7.481, -5.949, -12.689], [-3.944, -3.818, -12.276], [-6.287, -4.018, -12.274], [-0.029, -0.042, -11.649], [-6.394, -7.705, -11.532], [-6.228, -1.783, -11.488], [-3.797, -1.885, -10.679], [-3.846, -5.678, -10.553], [-7.817, -5.369, -10.28], [-8.03, -2.811, -10.145], [-5.971, -1.951, -9.091], [-5.785, -5.839, -9.064], [-9.823, -5.843, -9.037], [-2.083, -2.022, -8.968], [-5.903, 0.002, -7.688], [-5.874, -7.822, -7.674], [-5.802, -3.899, -7.65], [-9.831, -3.951, -7.558], [-3.924, -7.842, -6.258], [-7.852, -7.839, -6.276], [-7.8, -3.914, -6.262], [-3.92, -3.921, -6.195], [-3.921, -5.881, -4.852], [-7.841, -5.881, -4.852], [-7.841, -1.96, -4.852], [-3.921, -1.96, -4.852], [-5.881, -1.96, -3.465], [-1.96, -1.96, -3.465], [-5.881, -5.881, -3.465], [-9.802, -5.881, -3.465], [-9.802, -7.841, -2.079], [-5.881, -7.841, -2.079], [-5.881, -3.921, -2.079], [-1.96, -3.921, -2.079], [-3.921, -3.921, -0.693], [-7.841, -3.921, -0.693], [0.0, 0.0, -0.693], [-3.921, 0.0, -0.693], [-3.921, -1.96, 0.693], [-7.841, -1.96, 0.693], [-3.921, -5.881, 0.693], [-7.841, -5.881, 0.693], [-9.802, -5.881, 2.079], [-5.881, -5.881, 2.079], [-5.881, -1.96, 2.079], [-1.96, -1.96, 2.079], [-1.96, -3.921, 3.465], [-5.881, -3.921, 3.465], [-9.802, -7.841, 3.465], [-5.881, -7.841, 3.465], [-7.841, -7.841, 4.852], [-3.921, -7.841, 4.852], [-3.921, -3.921, 4.852], [-7.841, -3.921, 4.852], [-7.807, -5.863, 6.181], [-3.894, -5.919, 6.249], [-3.897, -1.963, 6.23], [-7.882, -1.939, 6.335], [-5.892, -5.974, 7.603], [-9.723, -5.942, 7.586], [-5.817, -1.876, 7.65], [-2.06, -1.958, 7.789], [-6.0, -3.947, 8.834], [-2.262, -4.086, 9.022], [-9.034, -7.808, 8.988], [-6.288, -7.778, 9.196], [-8.008, -3.54, 10.032], [-3.839, -4.876, 10.847], [-10.469, -7.617, 10.928], [-5.248, -2.18, 10.994], [-4.908, -7.086, 11.249], [-6.147, -4.438, 11.392], [-7.554, -1.863, 11.642], [-7.807, -6.243, 12.169], [-2.583, -1.035, 12.178], [-9.221, -3.712, 12.303], [-3.829, -3.226, 12.635], [-10.382, -5.901, 12.622], [-5.104, -0.575, 12.755], [-5.456, -5.472, 13.582], [-0.287, -0.174, 13.609], [-6.769, -2.897, 13.706], [-8.239, -4.954, 14.428], [-6.857, -7.5, 14.401], [-1.632, -2.274, 14.378], [-9.567, -7.07, 14.968], [-2.981, -4.418, 14.908], [-4.28, -1.794, 14.947], [-4.277, -6.472, 15.61], [-5.576, -3.886, 15.625], [-6.987, -1.284, 15.715], [-7.06, -5.965, 16.436], [-8.337, -3.397, 16.434], [-1.795, -0.719, 16.424], [-9.73, -5.513, 17.103], [-3.146, -2.884, 17.014], [-4.534, -0.281, 17.091], [-4.541, -4.997, 17.726], [-5.828, -2.42, 17.733], [-11.096, -7.611, 17.768], [-7.19, -4.462, 18.558], [-8.557, -1.888, 18.487], [-5.937, -7.045, 18.446], [-9.855, -4.012, 19.141], [-3.314, -1.344, 19.086], [-8.577, -6.571, 19.162], [-4.61, -3.462, 19.777], [-5.984, -0.875, 19.798], [-11.271, -6.06, 19.784]]}, "structure_relaxed_in_r2scan": {"lattice_angstrom": [[-7.841, 0.0, 0.0], [-3.921, -7.841, 0.0], [0.521, 1.319, 36.176]], "species": ["Ga", "Ga", "Ga", "Ir", "Ir", "Ir", "Ga", "Ga", "Ga", "Ir", "Ir", "Si", "Ga", "Ga", "Ir", "Ir", "Si", "Si", "Si", "Ir", "Ge", "Ge", "Ge", "Ge", "Si", "Si", "Si", "Si", "Ge", "Ge", "Ge", "Ge", "Si", "Si", "Si", "Si", "Ge", "Ge", "Ge", "Ge", "Si", "Si", "Si", "Si", "Ge", "Ge", "Ge", "Ge", "Si", "Si", "Si", "Si", "Ge", "Ge", "Ge", "Ge", "Si", "Si", "Si", "Si", "Ge", "Ge", "Ge", "Ge", "Si", "Si", "Si", "Si", "Ge", "Ge", "Ge", "Ge", "Si", "Si", "Si", "Si", "Ge", "Ge", "Ge", "Ge", "Si", "Si", "Si", "Si", "Ir", "Ir", "Ir", "Ga", "Ga", "Ga", "Ir", "Ir", "Ir", "Ga", "Ga", "Ga", "Ir", "Ir", "Ir", "Ga", "Ga", "Ga", "Ir", "Ir", "Ir", "Ga", "Ga", "Ga", "Ir", "Ir", "Ir", "Ga", "Ga", "Ga", "Ir", "Ir", "Ir", "Ga", "Ga", "Ga", "Ir", "Ir", "Ir"], "cartesian_positions_angstrom": [[-1.257, -1.634, -15.733], [-7.844, -4.286, -15.571], [-6.593, -6.617, -15.388], [-3.788, -1.087, -15.069], [-2.63, -3.756, -15.032], [-9.297, -6.478, -14.913], [-5.175, -3.14, -14.468], [-6.828, -0.692, -14.3], [-4.029, -5.81, -14.184], [-8.082, -2.832, -13.591], [-1.396, -0.089, -13.691], [-2.576, -2.132, -13.203], [-4.875, -0.169, -12.836], [-9.607, -4.846, -12.752], [-7.473, -5.938, -12.698], [-3.979, -3.878, -12.345], [-6.323, -4.005, -12.326], [-0.048, -0.05, -11.641], [-6.43, -7.761, -11.566], [-6.253, -1.795, -11.528], [-3.813, -1.93, -10.702], [-3.844, -5.686, -10.564], [-7.823, -5.382, -10.258], [-7.981, -2.847, -10.078], [-5.979, -1.954, -9.07], [-5.783, -5.842, -9.055], [-9.84, -5.853, -9.027], [-2.079, -2.03, -8.988], [-5.906, 0.0, -7.682], [-5.868, -7.832, -7.682], [-5.796, -3.906, -7.641], [-9.835, -3.954, -7.556], [-3.925, -7.846, -6.255], [-7.848, -7.842, -6.28], [-7.804, -3.916, -6.257], [-3.92, -3.922, -6.185], [-3.921, -5.881, -4.852], [-7.841, -5.881, -4.852], [-7.841, -1.96, -4.852], [-3.921, -1.96, -4.852], [-5.881, -1.96, -3.465], [-1.96, -1.96, -3.465], [-5.881, -5.881, -3.465], [-9.802, -5.881, -3.465], [-9.802, -7.841, -2.079], [-5.881, -7.841, -2.079], [-5.881, -3.921, -2.079], [-1.96, -3.921, -2.079], [-3.921, -3.921, -0.693], [-7.841, -3.921, -0.693], [0.0, 0.0, -0.693], [-3.921, 0.0, -0.693], [-3.921, -1.96, 0.693], [-7.841, -1.96, 0.693], [-3.921, -5.881, 0.693], [-7.841, -5.881, 0.693], [-9.802, -5.881, 2.079], [-5.881, -5.881, 2.079], [-5.881, -1.96, 2.079], [-1.96, -1.96, 2.079], [-1.96, -3.921, 3.465], [-5.881, -3.921, 3.465], [-9.802, -7.841, 3.465], [-5.881, -7.841, 3.465], [-7.841, -7.841, 4.852], [-3.921, -7.841, 4.852], [-3.921, -3.921, 4.852], [-7.841, -3.921, 4.852], [-7.809, -5.856, 6.173], [-3.903, -5.915, 6.243], [-3.9, -1.962, 6.229], [-7.896, -1.931, 6.336], [-5.897, -5.941, 7.598], [-9.731, -5.907, 7.56], [-5.831, -1.837, 7.634], [-2.077, -1.922, 7.8], [-5.951, -3.898, 8.839], [-2.236, -4.069, 9.034], [-9.062, -7.761, 8.962], [-6.326, -7.724, 9.201], [-7.975, -3.573, 10.075], [-3.775, -4.885, 10.842], [-10.455, -7.672, 10.915], [-5.229, -2.224, 11.034], [-4.896, -7.112, 11.274], [-6.081, -4.459, 11.375], [-7.531, -1.903, 11.69], [-7.766, -6.202, 12.214], [-2.526, -1.063, 12.19], [-9.174, -3.779, 12.336], [-3.768, -3.237, 12.654], [-10.385, -5.934, 12.61], [-5.027, -0.572, 12.722], [-5.466, -5.493, 13.582], [-0.284, -0.198, 13.616], [-6.828, -3.018, 13.73], [-8.334, -5.031, 14.525], [-6.85, -7.552, 14.416], [-1.616, -2.322, 14.399], [-9.612, -7.151, 14.942], [-3.034, -4.462, 14.899], [-4.341, -1.857, 14.917], [-4.323, -6.523, 15.633], [-5.672, -3.953, 15.702], [-7.012, -1.333, 15.732], [-7.057, -6.026, 16.459], [-8.35, -3.434, 16.473], [-1.803, -0.765, 16.435], [-9.752, -5.548, 17.118], [-3.154, -2.91, 16.983], [-4.513, -0.31, 17.054], [-4.51, -5.025, 17.736], [-5.825, -2.422, 17.746], [-11.086, -7.641, 17.754], [-7.172, -4.489, 18.564], [-8.541, -1.907, 18.507], [-5.898, -7.08, 18.457], [-9.832, -4.02, 19.134], [-3.289, -1.359, 19.058], [-8.543, -6.59, 19.137], [-4.572, -3.464, 19.739], [-5.926, -0.86, 19.78], [-11.204, -6.074, 19.778]]}}], "notes_on_the_results": {"notes": ["at hole barriers under 0.13 eV the Fermi level is inside r²SCAN's own valence band, whose holes may hold the barrier up", "in 3 of its 4 cells the two crystals have mixed, so the interface isn't abrupt: the barrier there is that of the mixed layer found, and not of the contact's own crystal and face, and the interface energy includes the heat of that reaction, as far as this thin cell and short search let it go", "the search could add or remove atoms at the chemical potentials given, as if from a reservoir, and the interface energy includes what that gained; had the two crystals been their only source, with pure elements left over, the same cells would give 0.57 J/m², or less if those elements reacted in turn"]}, "run_times": ["structure search with the learned potential PET-MAD, 4 runs (123 to 176 atoms): 636 to 1,205 s each on 16 vCPUs (AMD EPYC).", "r²SCAN relaxation in our DFT code, 4 runs (123 to 176 atoms): 121 to 685 s each on 16 vCPUs (AMD EPYC, Intel Xeon).", "r²SCAN single point in our DFT code (159 atoms): 993 s on 16 vCPUs (AMD EPYC).", "r²SCAN single point in our DFT code, 2 runs (160 to 176 atoms): 206 to 356 s each on 60 vCPUs (Intel Xeon).", "r²SCAN single point in our DFT code (123 atoms): 136 s on 16 vCPUs (AMD EPYC)."]}